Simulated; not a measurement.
{"formula": "C22H18N4O2", "space_group": "P-1", "property": "spin–orbit splittings at the band edges", "method": {"name": "r²SCAN with spin–orbit coupling", "program": "dft", "known_error": "In our tests on 11 semiconductors with no atom heavier than tellurium, r²SCAN's split-off energies were typically 5% under the measured ones (in Carrier and Wei, arXiv:cond-mat/0403409), while its gaps are usually too narrow, and its spin splittings have had only one test against measurement (Sakano et al., arXiv:1205.3005)."}, "notes": ["The bands, and so the gap, were made self-consistent with spin–orbit coupling, with no atom moved.", "The crystal has an inversion, which with time reversal keeps every level twofold, so no band's spins are split.", "Coordinates of k are in the reciprocal axes of the conventional cell."], "caution": "The crystal's structure or ground state is in some doubt; see the notes after the results.", "values": {"r²SCAN_gap_without_the_coupling_eV": 1.57, "r²SCAN_gap_with_the_coupling_eV": 1.57, "valence_top_at": "Γ", "conduction_bottom_at": "zone-boundary point k = (0.5, 0, 0.5)", "valence_spin_splitting_meV": 0, "valence_spin_splitting_coefficient_α_eV_Å": 0, "conduction_spin_splitting_meV": 0, "conduction_spin_splitting_coefficient_α_eV_Å": 0}, "structure": {"cell": {"a": 6.983, "b": 7.087, "c": 9.032, "alpha": 71.19, "beta": 87.95, "gamma": 85.11}, "sites": [["C", "2i", -0.0014, 0.3201, 0.2385], ["C", "2i", 0.0596, 0.2585, 0.3953], ["C", "2i", 0.0729, 0.7187, 0.4867], ["C", "2i", 0.1614, 0.153, 0.6969], ["C", "2i", 0.1879, 0.6062, 0.798], ["C", "2i", 0.264, 0.6434, 0.5273], ["C", "2i", 0.2895, 0.1224, 0.5802], ["C", "2i", 0.3206, 0.5902, 0.6803], ["C", "2i", 0.3678, 0.0068, 0.1165], ["C", "2i", 0.389, 0.837, 0.069], ["C", "2i", 0.4766, 0.1685, 0.048], ["H", "2i", 0.1014, 0.3067, 0.1491], ["H", "2i", 0.2084, 0.1128, 0.8173], ["H", "2i", 0.1822, 0.711, 0.2032], ["H", "2i", 0.234, 0.5636, 0.9183], ["H", "2i", 0.2675, 0.0117, 0.2097], ["H", "2i", 0.3634, 0.6305, 0.4353], ["H", "2i", 0.4332, 0.0522, 0.6125], ["H", "2i", 0.4682, 0.5359, 0.7123], ["H", "2i", 0.4588, 0.2982, 0.0876], ["O", "2i", 0.2832, 0.6774, 0.1326], ["N", "2i", 0.0158, 0.7695, 0.3355], ["N", "2i", 0.242, 0.1765, 0.4322]], "relaxed_in": "r²SCAN+rVV10", "starting_structure": "a measured one from the Crystallography Open Database"}, "ground_state": {"method": "r²SCAN+rVV10", "program": "dft", "energy_above_hull_meV_per_atom": 214, "magnetic_order": "none"}, "notes_on_the_results": {"notes": ["Without the coupling, neither edge is a threefold level that lies clear of the other bands, so no split-off energy is given.", "The remaining notes are on the crystal's structure and ground state.", "Its volume ends 5% smaller than in the measured structure from which it began. The calculation leaves out thermal and zero-point expansion.", "In our tests on crystals of molecules, so narrow a gap in r²SCAN+rVV10 was typically 25 to 40% narrower than HSE06's, which may itself be too narrow."]}, "run_times": {"this_property": ["r²SCAN single point, 2 runs (46 atoms): 7 s (24 k-points) and 17 s (96 k-points) on 16 vCPUs (AMD EPYC).", "r²SCAN single point with band energies, 3 runs (46 atoms, 24 k-points): from 9 s (bands at 30 k-points) to 20 s (bands at 105 k-points) on 16 vCPUs (AMD EPYC), summing to 38 s.", "r²SCAN+SOC single point with band energies (46 atoms, 24 k-points, with a search for the band edges over many further k-points): 16 s on 16 vCPUs (AMD EPYC).", "Together these used 21 vCPU-minutes."]}}